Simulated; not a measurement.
{"formula": "RhF3", "space_group": "Fd-3m", "property": "refractive index and optical absorption", "method": {"name": "r²SCAN by independent particles, moved to HSE06's gap, without excitons, local fields, phonons or spin–orbit coupling", "program": "dft"}, "notes": ["If this gap lies between the filled and the empty d levels of Rh, excitations within that shell can absorb light far below it.", "The onsets share the error of HSE06's gap. In our tests on 13 compounds of Ru, Rh or Os without moments, to which it gave under 2.3 eV, HSE06's gap was always wider than the measured one, by 0.35 eV on average.", "The remaining notes are on the crystal's structure and ground state.", "In our tests on compounds of Rh, Ir, Pd, Pt or Au with oxygen or a halogen, the gap in r²SCAN was typically 30 to 50% narrower than HSE06's, which may itself be too wide."], "caution": "Some of these results are doubtful; see the notes after them.", "values": {"refractive_index_at_long_wavelengths": 1.77, "electronic_permittivity": 3.12, "refractive_index_at_589_nm": 1.84, "abbe_number": 13, "onset_of_direct_absorption_at_1_per_μm_eV": 3.28, "onset_above_band_gap_eV": 0.1, "onset_of_direct_absorption_at_10_per_μm_eV": 3.96, "direct_absorption_at_589_nm_per_μm": 0, "efficiency_of_an_ideal_solar_cell_0.5_μm_thick_by_direct_absorption_percent": 2.3}, "structure": {"origin_choice": 2, "cell": {"a": 10.27}, "sites": [["Rh", "16c", 0, 0, 0], ["F", "48f", 0.3261, 0.125, 0.125]], "relaxed_in": "r²SCAN", "starting_structure": "a calculated one from the Open Quantum Materials Database"}, "ground_state": {"method": "r²SCAN", "program": "dft", "energy_above_hull_meV_per_atom": 31, "magnetic_order": "none"}, "notes_on_the_results": {"notes": ["The shift to HSE06's gap, of 1.80 eV, is probably set by d or f levels. It would then be false for the other transitions, and this spectrum far from the real one.", "Every transition is moved up by 1.80 eV, which makes the least direct gap 3.19 eV, as in HSE06. That is also its band gap, to within 0.02 eV.", "The transition across r²SCAN's least direct gap, at Γ, is forbidden or nearly so: its Kane energy 2|p|²/m is under 0.01 eV. No transition at that point up to 3.0 eV higher has a mean Kane energy of 1 eV.", "Up to 10 eV, the mean ε₂, smoothed, has peaks of 5.6 at 4.6 eV, 4.3 at 5.1 eV and 4.1 at 9.1 eV.", "Sunlight (AM1.5G) offers 1.1 mA/cm² above the band gap of 3.18 eV, of which a film 500 nm thick on a mirror, with no reflection at its front, absorbs 0.9. With only the radiative loss of a perfect absorber with that gap, a film's efficiency would be 2.3%. That is as uncertain as the absorption near the edge.", "The shift exceeds the gap that it corrects, so the strength of the absorption near the edge is uncertain.", "Spin–orbit coupling, which is left out, narrows the least direct gap by 0.12 eV, and may move the onsets by as much.", "The remaining notes are on the crystal's structure and ground state.", "The crystal lies 31 meV per atom above another structure of this formula, a measured one (COD 2310599) in space group R-3c."], "on_the_method": {"known_error": "In our test on pyrite, in which so large a shift was set by d levels, this method put the edge of absorption over 1 eV too high."}}, "run_times": {"this_property": ["HSE06 single point (16 atoms, 4×4×4 k-mesh): 20 s on 16 vCPUs (AMD EPYC).", "r²SCAN single point with independent-particle optics, 2 runs (16 atoms, 4×4×4 k-mesh): 10 s (1 k-point for the optics, 42 empty bands) and 73 s (75 empty bands) on 4 vCPUs (AMD EPYC).", "Together these used 11 vCPU-minutes."]}}